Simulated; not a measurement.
{"formula": "Mg2Ir2Zn", "space_group": "P4/mbm", "property": "plasma frequency and Fermi velocity", "method": {"name": "r²SCAN", "program": "The DFT code and BoltzTraP2 26.3.1", "known_error": "In our tests on 28 metals, its plasma frequencies missed the measured ones by 13% in the median and were mostly too high, most of all in the magnets Fe and FeSn, at 1.7 and 2.6 times the measured."}, "notes": ["BoltzTraP2 interpolated the bands from 2002 irreducible k-points. The sums over the Fermi surface are at 300 K, without spin–orbit coupling. The plasma frequency is Drude's, unscreened. All electrons are taken to have one mean free path λ, which isn't calculated. Correlations that make electrons heavier are left out.", "These are the figures of the magnetic order that is given, and can change much with that order."], "caution": "The crystal's structure or ground state is in some doubt; see the notes after the results.", "structure": {"cell": {"a": 6.391, "c": 4.05}, "sites": [["Mg", "4g", 0.1662, 0.6662, 0], ["Ir", "4h", 0.3624, 0.8624, 0.5], ["Zn", "2b", 0, 0, 0.5]], "relaxed_in": "r²SCAN", "starting_structure": "a calculated one from the Alexandria database"}, "values": {"plasma_frequency_eV": 3.75, "rms_fermi_velocity_1e5_m_per_s": 4.24, "resistivity_times_mean_free_path_1e-16_ohm_m2": 18.7, "lowest_plasma_frequency_eV": 2.81, "highest_plasma_frequency_eV": 5.15, "resistivity_times_mean_free_path_along_best_axis_1e-16_ohm_m2": 13.9, "resistivity_times_mean_free_path_along_worst_axis_1e-16_ohm_m2": 22.7, "spin_polarisation_of_current_percent": 1}, "ground_state": {"method": "r²SCAN", "program": "dft", "energy_above_hull_meV_per_atom": 56, "magnetic_order": "ferromagnetic", "kind_of_order_is_decided_in_this_method": false}, "notes_on_the_results": {"notes": ["The plasma frequency is 2.81 eV in the ab plane and 5.15 along c, with a root mean square of 3.75.", "The resistivity times λ is 22.7 × 10⁻¹⁶ Ω m² in the ab plane and 13.9 along c, with a harmonic mean of 18.7.", "The mean plasma frequency is 2.66 eV for the majority spin and 2.65 eV for the minority spin, which add in squares. In these sums the two spins have 0.08 and 0.42 states per eV and atom, with root-mean-square velocities of 7.62 and 3.26 × 10⁵ m/s. With one relaxation time, the current's spin polarisation is 1%, in favour of the majority spin.", "The remaining notes are on the crystal's structure and ground state.", "The magnetic order is undecided, since the lowest states are too close to rank with confidence. DFT often gives a metal weak moments that the real one lacks, so this one's may not be real."]}, "run_times": {"this_property": ["r²SCAN single point with band energies, 12 runs (10 atoms, 512 k-points, spin-polarised): from 13 s (bands at 54 k-points) to 35 s (bands at 320 k-points) on 16 vCPUs (AMD EPYC), summing to 4.8 min.", "BoltzTraP2, band interpolation and Boltzmann transport, 5 runs (10 atoms): from 8 s (9 bands, 54 irreducible k-points) to 37 s (12 bands, 2,002 irreducible k-points) on 4 vCPUs (AMD EPYC), summing to 79 s.", "Together these used 83 vCPU-minutes."]}}